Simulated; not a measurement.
{"formula": "Ga8SbAs7", "space_group": "F-43m", "property": "Pockels effect", "method": {"name": "r²SCAN perturbation theory for χ⁽²⁾, the Raman tensors, the Born charges and the vibrations at Γ, in a clamped cell at 0 K and at low optical frequency", "program": "The DFT code, with our own scripts for combining those by Veithen, Gonze and Ghosez's formula", "known_error": "The error of these figures isn't known, since our tests against measurement counted no such run."}, "notes": ["A direction in square brackets is a lattice vector's.", "The values leave out spin–orbit coupling.", "The remaining notes are on the crystal's structure and ground state.", "With spin–orbit coupling a gap in r²SCAN is usually too narrow, so it needn't be nearer the real one than the gap without."], "caution": "Some of these results are doubtful; see the notes after them.", "structure": {"cell": {"a": 11.455}, "sites": [["Ga", "16e", 0.1295, 0.1295, 0.1295], ["Ga", "16e", 0.6247, 0.6247, 0.6247], ["Sb", "4a", 0, 0, 0], ["As", "4b", 0.5, 0.5, 0.5], ["As", "24g", 0.0001, 0.25, 0.25]], "relaxed_in": "r²SCAN", "starting_structure": "an ordered model of a disordered alloy, made by putting other elements into a structure from the Materials Project or the Crystallography Open Database and relaxing it with the learned potential PET-OMat"}, "values": {"largest_r_pm_per_V": null, "largest_n3r_pm_per_V": null, "largest_n3r_over_the_permittivity_along_the_field_pm_per_V": null}, "ground_state": {"method": "r²SCAN", "program": "dft", "energy_above_hull_meV_per_atom": 18, "magnetic_order": "none"}, "notes_on_the_results": {"notes": ["This run failed a check, so its figures are only in these notes, as calculated, and aren't given as values. In r²SCAN the least direct gap is only 0.55 eV, under our limit of 0.7 eV, below which a response of third order depends strongly on the gap, and may not be converged.", "The electrons' response keeps r²SCAN's own gap, which is about 0.5 eV on its k-mesh, though a mesh can miss the band edges. The cell is clamped, as above its acoustic resonances, so the part that a piezoelectric strain adds is left out.", "r in pm/V, with its electrons' and its ions' parts in brackets, and x, y and z along a, b and c: r₄₁ = +2.84 (+4.25, −1.41), and symmetry gives the rest.", "The largest coefficient for any polarisation of the light and direction of the field is 3.28 pm/V, for light polarised along [111] and a field along [111]. The clamped permittivity along that field is 14.4.", "Of that coefficient, taken as positive, the electrons give +4.91 pm/V and the ions −1.63. The ions' largest part comes from the vibration at 260 cm⁻¹ (−1.53 pm/V, with its kinetic energy 52% on Ga and 45% on As).", "The electrons' refractive index n at low frequency is 3.529. A field E changes the refractive index n by −n³rE/2.", "The product n³r reaches 144 pm/V, for about the same light and field as r.", "The ratio of n³r to the clamped permittivity along the field reaches 10.0 pm/V, for about the same light and field as r.", "The remaining notes are on the crystal's structure and ground state.", "Without spin–orbit coupling, a narrow gap in r²SCAN of a compound of Sb, Te, Hg or Tl can be too wide as well as too narrow."]}, "run_times": {"this_property": ["r²SCAN DFPT Raman tensors and χ⁽²⁾ with their ground state (16 atoms, 3×3×3 k-mesh, 5×5×5 k-mesh for the density and further k-points of its own for the field's response): 11 min on 16 vCPUs (AMD EPYC).", "r²SCAN DFPT Γ-point phonons, permittivity and Born charges with their ground state (16 atoms, 5×5×5 k-mesh, further k-points of its own for the field's response): 2.5 min on 16 vCPUs (AMD EPYC).", "Together these used 3.5 vCPU-hours."]}}